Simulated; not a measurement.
{"formula": "WMo2S6", "space_group": "P-6m2", "property": "refractive index and optical absorption", "method": {"name": "r²SCAN+rVV10 by independent particles, moved to HSE06's gap, without excitons, local fields, phonons or spin–orbit coupling", "program": "dft", "known_error": "In our tests on 54 crystals with direct gaps over 1.2 eV, it missed the refractive index measured below the gap by 3% on average, while Abbe numbers were about a quarter too high, and absorption near the edge was often only half the measured."}, "notes": ["Local fields would lower the index and the absorption most for light polarised perpendicular to its layers. In our tests on four layered semiconductors, that index less the one within the layers was 0.2 to 0.6 too high, so a large birefringence may be half the real one, and a small one many times too small or of the wrong sign. If p, d or f levels of W form a band edge, spin–orbit coupling mixes them, which can brighten a weak or forbidden transition, though not one that parity forbids, and can shrink the spread between polarisations.", "The onsets share the error of HSE06's gap. In our tests on 150 semiconductors to which it gave 1 to 4 eV, HSE06 missed the measured gap by 0.3 eV on average, and was up to about 1 eV too narrow in ionic ones."], "caution": "Some of these results are doubtful; see the notes after them.", "values": {"refractive_index_at_long_wavelengths": 3.35, "electronic_permittivity": 11.2, "refractive_index_at_589_nm": 4.19, "refractive_index_at_589_nm_by_polarisation": {"across c": 4.68, "along c": 3.0}, "birefringence_at_long_wavelengths": 0.784, "birefringence_at_589_nm": 1.683, "abbe_number": null, "onset_of_direct_absorption_at_1_per_μm_eV": 2.11, "onset_above_band_gap_eV": 0.68, "onset_of_direct_absorption_at_10_per_μm_eV": 2.27, "direct_absorption_at_589_nm_per_μm": 0.76, "efficiency_of_an_ideal_solar_cell_0.5_μm_thick_by_direct_absorption_percent": 13.7}, "structure": {"cell": {"a": 3.171, "c": 19.269}, "sites": [["W", "1a", 0, 0, 0], ["Mo", "2h", "1/3", "2/3", 0.3234], ["S", "2g", 0, 0, 0.2427], ["S", "2g", 0, 0, 0.4042], ["S", "2h", "1/3", "2/3", 0.0811]], "relaxed_in": "r²SCAN+rVV10", "starting_structure": "a calculated one from the Alexandria database"}, "ground_state": {"method": "r²SCAN+rVV10", "program": "dft", "energy_above_hull_meV_per_atom": 8, "magnetic_order": "none"}, "notes_on_the_results": {"notes": ["Every transition is moved up by 0.32 eV, which makes the least direct gap 1.92 eV, as in HSE06. The band gap in HSE06 is 1.43 eV, and without phonons nothing is absorbed between the two.", "The transition across r²SCAN+rVV10's least direct gap, at H, is weak: its Kane energy 2|p|²/m is 0.21 eV, as a mean over polarisations (0.31 across c and 0.00 along c). That is summed over the 2 transitions within about 0.03 eV of the lowest. The first transition at that point whose mean Kane energy is 1 eV or more lies 0.23 eV higher.", "Some polarisation reaches 1 per μm at 2.10 eV, and at 2.72 eV all of them do, a spread of 0.61 eV. By axis, it is first reached at 2.10 eV across c and 2.72 eV along c.", "Up to 9 eV, the mean ε₂, smoothed, has peaks of 20 at 3.3 eV and 12 at 5.7 eV.", "Light of 589 nm lies above the direct gap, so the index there is the real part of a complex one, which we haven't tested and which can change fast with the wavelength. The mean index rises by 0.3208 from 656 to 486 nm, for an Abbe number of 10.0, which doesn't count, since the crystal absorbs at or near those wavelengths.", "Sunlight (AM1.5G) offers 31.7 mA/cm² above the band gap of 1.43 eV, of which a film 500 nm thick on a mirror, with no reflection at its front, absorbs 13.4 by direct transitions. With only the radiative loss of a perfect absorber with that gap, a film's efficiency would be 13.7%. With so indirect a gap a real film also absorbs with a phonon's help, as silicon does, and could be far more efficient.", "Spin–orbit coupling, which is left out, narrows the least direct gap by 0.26 eV, and may move the onsets by as much. The absorption at 589 nm could then be much stronger.", "The remaining notes are on the crystal's structure and ground state.", "At its size, the gap in r²SCAN+rVV10 is typically 20 to 40% too narrow, by our tests, and can be under half the real one."]}, "run_times": {"this_property": ["HSE06 single point with band energies (9 atoms, 162 k-points, bands at 1 k-point): 40 s on 16 vCPUs (AMD EPYC).", "r²SCAN+rVV10 single point with independent-particle optics, 2 runs (9 atoms, 162 k-points): 22 s (1 k-point for the optics, 30 empty bands) and 3.9 min (49 empty bands) on 4 vCPUs (AMD EPYC).", "Together these used 28 vCPU-minutes."]}}